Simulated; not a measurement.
{"material": "amorphous SiO₂/largely crystalline HfO₂ with an oxide layer of 75% Pb and 25% V", "family": "dipole layers between amorphous silica and largely crystalline hafnia", "design": {"dopant": "Pb", "codopant": "V", "share": 25}, "added_cations_1e14_per_cm2": {"Pb": 5.44, "V": 1.81}, "method": "Learned potentials made this structure. NEP89 quenched the two films, and PET-MAD relaxed them, and then, with every mass set to 25 u, melted the middle of the stack at 5000 K, held it at 3200 K for 4.5 ps, cooled it to 1400 K in 9 ps and then to 100 K, and relaxed it. r²SCAN at 500 eV (PAW, Γ point, dipole correction) then relaxed it for up to 12 steps, towards 0.12 eV/Å. Atoms tagged 0 stayed where the potentials put them, and those tagged 2 moved as one body. The undoped stacks' and crystalline oxides' values were calculated beforehand in the DFT code, with the same PAW files. A threshold shift is the vacuum step of a blank, which is the same stack with a layer of HfO₂, less this stack's.", "check_against_measurements": "This method missed its check: for six elements, differences between mean shifts were 0.32 V off, where 0.25 was allowed and predicting no change gives 0.44. That supports a large change's direction, and not its size. The other quantities are unchecked. No measured shift was compared for Pb. No measured shift was compared for V.", "limits": "There is no silicon channel, gate metal or fixed charge, and the layer was put at the interface by hand. The potentials have no explicit long-range electrostatics. PET-MAD's energies favour large dipoles more than r²SCAN's do, so it probably exaggerates differences between layers. The slab's free faces can set its gap. The melt's height is fixed by an assumed volume for each oxide, which the added thickness mostly repeats.", "note": "This is one small glass. Its step scatters from glass to glass by 0.6 to 1.2 V, depending on the layer, so only the mean of many is a prediction. A state's shares are as the DFT code divides it among the atoms, and another division would give other shares.", "zero_of_the_shifts": "The blank only adds HfO₂ to HfO₂, which should shift nothing, yet its vacuum step lies 0.26 ± 0.05 V from that of the stack with no layer, for an unknown cause. So the zero of these shifts is unsure by about that much, and those from the blank were mostly more negative than the measured ones.", "threshold_shift_of_all_cells_V": {"mean": -0.784, "standard_error": 0.07, "cells": 127, "mean_from_the_stack_with_no_layer": -0.523}, "r2SCAN": {"vacuum_step_hafnia_less_silica_eV": -0.854, "slab_gap_eV": 2.462, "highest_filled_state_shares": {"O": 0.94, "Si": 0.0, "Hf": 0.06, "Pb": 0.0, "V": 0.0}, "lowest_empty_state_shares": {"O": 0.24, "Si": 0.0, "Hf": 0.03, "Pb": 0.02, "V": 0.71}, "threshold_shift_V": -0.646, "largest_force_left_eV_per_angstrom": 0.076, "dopants": {"Pb": {"effective_coordination_number": 4.05, "oxygen_bond_angstrom": 2.42, "share_of_its_oxygens_on_Si": 0.61, "share_of_its_oxygens_on_Hf": 0.48}, "V": {"effective_coordination_number": 4.11, "oxygen_bond_angstrom": 1.741, "share_of_its_oxygens_on_Si": 0.0, "share_of_its_oxygens_on_Hf": 0.78}}, "Si_O_Si_bridges": 43, "oxygens_on_one_Si": 10, "O_O_bonds": 0}, "structure_from_the_learned_potentials": {"cell_angstrom": [10.5, 10.5, 30.0], "elements": "O Si O O O O Si O O O Si O O O Si O O Si O Si O Si O O O Si O Si Si O Si Si O O O O Si O O O O O Si O O O O O Si Si Si Si O O O O O O O O Si O O Si Si Si O O Si O Si O O Hf O Hf Hf Hf Hf O Hf O Hf Hf O O Hf O Hf O Hf O Hf O O Hf O O O Hf O Hf O O O O O O O O O O Hf O O O O O O O O O O O Hf Hf Hf O Hf O O Hf O O O O Hf O Hf O Hf O O O Pb O V Pb O O V O Pb Pb O O Pb O O O O O Pb", "tags": "0101000010011010010001010111010000100011110111101101010110111110100100111122112212211212121122221111122122211221212221111222122111121211122221211111111111111111111", "positions_angstrom": [[2.121, 7.28, 5.35], [6.341, 8.614, 10.07], [10.264, 1.556, 8.085], [2.579, 3.749, 12.361], [2.691, 8.242, 7.839], [8.355, 8.876, 6.904], [4.831, 10.38, 6.233], [0.05, 10.174, 6.124], [6.289, 1.634, 12.623], [6.27, 8.581, 8.472], [0.687, 0.964, 6.861], [2.331, 9.165, 11.556], [1.513, 2.696, 9.999], [10.127, 7.461, 5.721], [1.496, 7.76, 11.568], [0.096, 8.623, 8.137], [5.405, 4.219, 6.5], [5.229, 6.004, 10.244], [1.073, 3.748, 7.69], [0.381, 2.865, 8.844], [3.674, 9.359, 5.655], [9.328, 3.962, 11.087], [3.021, 3.514, 5.826], [7.735, 7.898, 10.581], [0.8, 4.905, 5.366], [5.781, 4.183, 17.718], [7.887, 6.84, 13.034], [2.916, 0.157, 11.511], [0.868, 6.426, 5.933], [6.581, 5.595, 11.044], [1.425, 3.586, 6.114], [3.498, 0.993, 8.456], [4.831, 1.484, 5.759], [4.603, 10.494, 7.826], [8.814, 1.398, 13.515], [6.742, 6.724, 6.742], [9.913, 8.779, 6.674], [4.023, 2.496, 8.058], [3.336, 0.64, 10.018], [2.264, 6.527, 12.388], [7.266, 3.474, 14.236], [9.185, 5.586, 11.169], [6.857, 8.356, 6.986], [3.95, 5.278, 10.856], [4.329, 5.209, 13.54], [9.608, 3.577, 9.551], [5.107, 7.622, 10.508], [1.055, 6.288, 7.552], [3.283, 5.243, 12.327], [7.865, 6.516, 11.454], [1.317, 7.613, 8.442], [7.673, 4.403, 15.55], [0.813, 2.128, 5.711], [0.109, 7.962, 12.328], [2.126, 0.716, 7.604], [4.234, 0.18, 12.462], [1.853, 1.261, 12.108], [6.137, 9.443, 5.99], [8.036, 3.26, 11.711], [1.412, 7.287, 10.01], [5.858, 0.075, 12.285], [0.084, 3.461, 12.01], [4.455, 3.726, 16.888], [5.452, 5.758, 7.113], [7.692, 2.405, 13.053], [3.242, 7.932, 6.322], [4.287, 6.706, 6.506], [6.17, 10.084, 10.735], [4.372, 2.923, 6.515], [5.309, 5.519, 8.72], [1.504, 2.777, 11.626], [6.609, 9.573, 13.27], [2.474, 6.134, 20.022], [0.147, 4.622, 17.384], [2.535, 3.425, 22.629], [4.286, 4.839, 23.115], [2.86, 10.173, 16.97], [9.738, 2.599, 20.483], [4.285, 10.086, 23.128], [6.04, 5.951, 22.835], [6.063, 9.122, 20.444], [9.534, 3.421, 22.633], [0.785, 4.836, 23.115], [2.567, 0.741, 20.029], [1.613, 1.104, 18.069], [2.535, 0.699, 22.832], [9.417, 6.115, 20.41], [4.284, 8.712, 24.6], [9.724, 9.384, 20.278], [7.781, 3.464, 24.588], [2.686, 2.686, 17.192], [4.777, 7.469, 20.447], [9.536, 2.17, 24.217], [2.534, 8.673, 22.645], [4.282, 3.467, 24.586], [0.786, 10.085, 23.128], [7.885, 9.793, 21.072], [4.693, 9.584, 16.601], [6.318, 9.03, 18.446], [2.626, 7.972, 20.479], [6.01, 0.594, 19.658], [7.787, 4.837, 23.118], [0.785, 6.271, 24.646], [6.715, 0.875, 16.927], [4.286, 1.028, 24.645], [6.032, 3.427, 22.631], [6.033, 8.674, 22.645], [1.243, 2.207, 20.607], [7.755, 4.973, 21.025], [0.786, 1.027, 24.647], [0.788, 3.465, 24.586], [7.856, 2.196, 20.954], [2.536, 7.418, 24.224], [4.411, 4.769, 21.054], [7.791, 6.271, 24.649], [9.535, 0.694, 22.837], [6.037, 0.699, 22.835], [4.099, 9.952, 21.014], [0.391, 4.668, 20.933], [1.279, 9.216, 16.116], [5.971, 3.613, 19.226], [9.537, 5.949, 22.831], [9.533, 8.67, 22.644], [4.285, 6.272, 24.644], [5.974, 5.819, 20.25], [7.784, 10.084, 23.13], [6.036, 2.175, 24.216], [7.532, 7.335, 20.112], [2.46, 4.1, 20.449], [5.836, 5.77, 18.187], [9.66, 0.744, 19.537], [2.536, 2.175, 24.214], [1.229, 3.45, 16.141], [2.534, 5.951, 22.83], [2.598, 9.208, 18.88], [1.039, 10.006, 21.0], [5.939, 2.295, 20.692], [7.786, 1.026, 24.65], [9.537, 7.417, 24.224], [0.786, 8.712, 24.6], [6.037, 7.42, 24.226], [9.331, 5.83, 18.509], [7.781, 8.711, 24.602], [0.248, 7.597, 20.469], [10.075, 6.308, 13.861], [9.838, 8.828, 18.173], [5.636, 0.075, 17.804], [9.799, 1.2, 17.394], [7.048, 3.677, 16.858], [1.926, 4.031, 18.524], [0.143, 8.115, 16.776], [6.909, 5.818, 15.45], [5.722, 7.072, 14.101], [8.877, 9.679, 13.523], [3.776, 2.319, 20.436], [3.055, 1.309, 15.698], [7.574, 7.292, 17.511], [9.472, 7.953, 15.545], [9.25, 4.592, 15.811], [0.848, 6.572, 16.881], [9.752, 3.197, 18.546], [4.013, 0.978, 18.179], [4.482, 2.756, 14.404]]}, "structure_after_r2SCAN": {"cell_angstrom": [10.5, 10.5, 30.0], "elements": "O Si O O O O Si O O O Si O O O Si O O Si O Si O Si O O O Si O Si Si O Si Si O O O O Si O O O O O Si O O O O O Si Si Si Si O O O O O O O O Si O O Si Si Si O O Si O Si O O Hf O Hf Hf Hf Hf O Hf O Hf Hf O O Hf O Hf O Hf O Hf O O Hf O O O Hf O Hf O O O O O O O O O O Hf O O O O O O O O O O O Hf Hf Hf O Hf O O Hf O O O O Hf O Hf O Hf O O O Pb O V Pb O O V O Pb Pb O O Pb O O O O O Pb", "tags": "0101000010011010010001010111010000100011110111101101010110111110100100111122112212211212121122221111122122211221212221111222122111121211122221211111111111111111111", "positions_angstrom": [[2.121, 7.28, 5.35], [6.297, 8.558, 10.068], [10.264, 1.556, 8.085], [2.497, 3.704, 12.345], [2.691, 8.242, 7.839], [8.355, 8.876, 6.904], [4.831, 10.38, 6.233], [0.05, 10.174, 6.124], [6.199, 1.56, 12.538], [6.27, 8.581, 8.472], [0.687, 0.964, 6.861], [2.234, 9.129, 11.535], [1.492, 2.665, 9.998], [10.127, 7.461, 5.721], [1.414, 7.715, 11.565], [0.096, 8.623, 8.137], [5.405, 4.219, 6.5], [5.163, 5.961, 10.249], [1.073, 3.748, 7.69], [0.381, 2.865, 8.844], [3.674, 9.359, 5.655], [9.264, 3.903, 11.059], [3.021, 3.514, 5.826], [7.671, 7.82, 10.589], [0.8, 4.905, 5.366], [5.449, 4.069, 17.572], [7.824, 6.766, 13.048], [2.861, 0.101, 11.492], [0.868, 6.426, 5.933], [6.486, 5.543, 11.088], [1.425, 3.586, 6.114], [3.498, 0.993, 8.456], [4.831, 1.484, 5.759], [4.603, 10.494, 7.826], [8.727, 1.3, 13.383], [6.742, 6.724, 6.742], [9.913, 8.779, 6.674], [4.023, 2.496, 8.058], [3.309, 0.608, 10.009], [2.193, 6.481, 12.36], [7.15, 3.363, 14.149], [9.106, 5.521, 11.164], [6.857, 8.356, 6.986], [3.867, 5.233, 10.821], [4.239, 5.146, 13.505], [9.593, 3.574, 9.52], [5.048, 7.58, 10.49], [1.055, 6.288, 7.552], [3.199, 5.192, 12.298], [7.791, 6.447, 11.475], [1.317, 7.613, 8.442], [7.407, 4.326, 15.455], [0.813, 2.128, 5.711], [0.02, 7.89, 12.316], [2.126, 0.716, 7.604], [4.174, 0.077, 12.446], [1.804, 1.208, 12.092], [6.137, 9.443, 5.99], [7.959, 3.188, 11.634], [1.371, 7.258, 9.999], [5.801, -0.004, 12.264], [0.004, 3.381, 11.986], [4.137, 3.603, 16.721], [5.452, 5.758, 7.113], [7.598, 2.318, 12.966], [3.242, 7.932, 6.322], [4.287, 6.706, 6.506], [6.117, 10.024, 10.719], [4.372, 2.923, 6.515], [5.309, 5.519, 8.72], [1.437, 2.719, 11.623], [6.557, 9.508, 13.255], [2.022, 6.055, 19.931], [-0.167, 4.588, 17.316], [2.081, 3.315, 22.494], [3.832, 4.73, 22.98], [2.447, 10.106, 16.818], [9.298, 2.532, 20.362], [3.831, 9.977, 22.994], [5.586, 5.842, 22.7], [5.608, 9.034, 20.306], [9.08, 3.312, 22.498], [0.331, 4.727, 22.98], [2.11, 0.656, 19.889], [1.223, 1.066, 17.902], [2.081, 0.59, 22.698], [8.962, 6.032, 20.291], [3.83, 8.603, 24.466], [9.28, 9.306, 20.157], [7.327, 3.354, 24.453], [2.319, 2.634, 17.022], [4.336, 7.374, 20.295], [9.082, 2.061, 24.082], [2.08, 8.563, 22.51], [3.828, 3.358, 24.451], [0.332, 9.975, 22.994], [7.432, 9.682, 20.935], [4.262, 9.479, 16.454], [5.88, 8.924, 18.311], [2.182, 7.905, 20.335], [5.547, 0.484, 19.532], [7.333, 4.727, 22.984], [0.331, 6.161, 24.511], [6.269, 0.784, 16.776], [3.832, 0.918, 24.51], [5.578, 3.317, 22.496], [5.579, 8.565, 22.51], [0.785, 2.1, 20.483], [7.306, 4.861, 20.89], [0.332, 0.917, 24.512], [0.334, 3.356, 24.451], [7.414, 2.072, 20.812], [2.082, 7.308, 24.09], [3.984, 4.658, 20.91], [7.337, 6.161, 24.514], [9.081, 0.584, 22.703], [5.583, 0.59, 22.7], [3.626, 9.843, 20.872], [-0.065, 4.572, 20.788], [0.843, 9.173, 15.971], [5.56, 3.48, 19.072], [9.083, 5.84, 22.696], [9.08, 8.561, 22.509], [3.831, 6.162, 24.51], [5.53, 5.73, 20.113], [7.33, 9.975, 22.996], [5.582, 2.065, 24.081], [7.099, 7.219, 19.961], [2.029, 4.017, 20.332], [5.457, 5.653, 18.043], [9.229, 0.666, 19.414], [2.082, 2.066, 24.08], [0.914, 3.491, 15.993], [2.08, 5.842, 22.695], [2.139, 9.126, 18.702], [0.61, 9.902, 20.858], [5.508, 2.196, 20.56], [7.332, 0.916, 24.516], [9.083, 7.308, 24.09], [0.332, 8.603, 24.466], [5.583, 7.31, 24.091], [8.945, 5.771, 18.378], [7.327, 8.602, 24.467], [-0.219, 7.512, 20.348], [9.977, 6.185, 13.871], [9.424, 8.757, 18.073], [5.203, -0.033, 17.665], [9.393, 1.154, 17.285], [6.753, 3.58, 16.747], [1.567, 3.932, 18.407], [-0.205, 8.037, 16.727], [6.575, 5.695, 15.35], [5.547, 7.023, 13.985], [8.837, 9.586, 13.526], [3.329, 2.22, 20.264], [2.684, 1.26, 15.535], [7.184, 7.201, 17.396], [9.14, 7.759, 15.51], [8.968, 4.589, 15.732], [0.582, 6.534, 16.886], [9.374, 3.146, 18.42], [3.62, 0.882, 18.016], [4.296, 2.579, 14.375]]}, "run_times": ["melt and quench of 2 cells with the learned potential PET-MAD, 64 runs (163 atoms): 3,244 to 5,828 s each on 4 vCPUs (AMD EPYC, Intel Xeon).", "r²SCAN relaxation, 127 runs (163 atoms): 108 to 819 s each on 16 vCPUs (AMD EPYC, Intel Xeon).", "HSE06 single point, 4 runs (163 atoms): 756 to 891 s each on 16 vCPUs (AMD EPYC)."]}